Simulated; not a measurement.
{"formula": "MnOF2", "space_group": "P2_1/c", "property": "lattice thermal conductivity", "of": {"temperature_K": 300}, "method": {"name": "the phonons' Boltzmann equation with three-phonon, four-phonon and isotope scattering but none by spins, and wave-like tunnelling between branches, on forces from r²SCAN+U", "program": "The DFT code, phono3py 4.13 and FourPhonon 1.3, with our own scripts for the force constants", "known_error": "In our tests near 300 K, some in PBEsol, crystals that were too anharmonic for this method or had imaginary modes came out at 0.3 to 4 times the measured value."}, "notes": ["The crystal is taken as perfectly ordered, and any mixing of its elements on one kind of site, as in a solid solution, would usually lower the conductivity, and greatly if their masses differ widely.", "The forces are those of the ferromagnetic state that was calculated, at 0 K. Heat that the spins carry is left out, and so is their scattering of phonons. That scattering would lower the lattice's part, above all where the spins are disordered. In our test at 300 K, MnF₂, MnO and MnTe, and NiO and Fe₂O₃ with a U, came out at 0.7 to 1.4 times their measured conductivities, but Cr₂O₃ at 3.4 times.", "An element's sites are numbered in the order in which the structure lists them.", "Wavevectors q are in the reciprocal axes of the conventional cell.", "The remaining notes are on the crystal's structure and ground state.", "A non-collinear magnetic order, of which none was calculated, may be lower.", "In our tests on five chlorides and bromides, the gap in r²SCAN with a U was up to 1.5 eV too narrow. We have tested no fluoride, whose gap may be several eV too narrow.", "r²SCAN+U can choose the wrong magnetic order, or give one to a crystal that really has none."], "caution": "Some of these results are doubtful; see the notes after them.", "structure": {"cell": {"a": 7.687, "b": 4.801, "c": 5.83, "beta": 102.13}, "sites": [["Mn", "4e", 0.1781, 0.0148, 0.3881], ["O", "4e", 0.4457, 0.5958, 1.0032], ["F", "4e", 0.0842, 0.6603, 0.1784], ["F", "4e", 0.2461, 0.1527, 0.0972]], "relaxed_in": "r²SCAN+U (U = 1.7 eV on Mn)", "starting_structure": "a calculated one from the Alexandria database"}, "values": {"conductivity_W_per_m_K": null}, "ground_state": {"method": "r²SCAN+U", "program": "dft", "energy_above_hull_meV_per_atom": 124, "magnetic_order": "ferromagnetic"}, "notes_on_the_results": {"notes": ["The conductivity isn't settled, since the calculation gives its phonons a mean width of 22.0% of their frequencies, counting none as over 100%, which is too wide for the method, whose limit is 8%. That width may be the method's error, since the crystal has stiff bonds, with phonons up to 1330 cm⁻¹, and where such bonds swing, as in a molecular ion, this method can overstate four-phonon scattering. Without four-phonon scattering, whose calculated rates are unsure once they are so high, the mean width would be 5.2%. The fitted force constants give no imaginary phonon.", "The solution itself came to 1.67 W/(m K), as a mean over directions. That and the figures below may be far off, and count as no values. In our tests, crystals that were too anharmonic mostly came out at 0.4 to 0.9 times their measured conductivities, but CuI at 4 times. The force constants were fitted to the forces in 84 randomly displaced supercells, without the long-range forces of Born charges, for which the crystal's gap in r²SCAN+U is too narrow.", "By direction, the solution came to 1.68 W/(m K) along a, 1.75 along b and 1.61 along c, and its principal values are 1.53, 1.73 and 1.75. The lowest lies 29° from the normal to a and b.", "The heat capacity is 2.68 MJ/(m³ K). In displacements as large as classical thermal motion's, the cubic forces are 22% of the harmonic ones. The strongest bonds set that figure, which says little of a loosely held atom. Over all the modes, most of which carry little heat, the phonons' widths are on average 22.0% of their frequencies, and would be 5.2% without four-phonon scattering. Four-phonon collisions make 25% of the scattering of those that carry the heat.", "Half of the heat is carried by phonons below 44 cm⁻¹, and nine tenths below 213, in a spectrum that reaches 1330 and whose widest gap runs from 482 to 1326. Half is carried by free paths of over 9.2 nm, in modes that hold 0.63% of the heat capacity. Half is carried by phonons that are faster than 2.4 km/s, and half by those that live longer than 3.7 ps. These medians follow whichever modes still carry the heat, so more scattering can raise them.", "By frequency, in steps of 50 cm⁻¹ from zero, the shares of the heat are 58, 26, 4, 1, 3 and 3%, with 5% above 300. By branch, counted from the lowest at each wavevector, the first 6 carry 29, 29, 21, 2, 2 and 1%, and the other 42 together 16%.", "These are the 8 modes with the largest shares of the heat on this mesh of 567 wavevectors, each with its number of equivalent wavevectors, its frequency, speed and lifetime, and their joint share: branch 3 at q = (0, 0, 1/9), ×2, 29 cm⁻¹, 4.3 km/s, 12 ps, 2.8%; branch 1 at q = (0, 0, 1/9), ×2, 13 cm⁻¹, 2.5 km/s, 31 ps, 2.4%; branch 2 at q = (0, 1/9, 1/9), ×4, 24 cm⁻¹, 2.8 km/s, 13 ps, 2.4%; branch 3 at q = (1/7, 1/9, 0), ×4, 43 cm⁻¹, 4.2 km/s, 5.3 ps, 2.3%; branch 3 at q = (0, 1/9, 0), ×2, 27 cm⁻¹, 3.4 km/s, 10 ps, 1.9%; branch 1 at q = (0, 1/9, 0), ×2, 19 cm⁻¹, 2.3 km/s, 22 ps, 1.9%; branch 3 at q = (1/7, 0, 0), ×2, 32 cm⁻¹, 5.0 km/s, 6.5 ps, 1.9%; branch 2 at q = (0, 1/9, 0), ×2, 26 cm⁻¹, 3.3 km/s, 11 ps, 1.9%. The modes nearest Γ also stand for the longer waves that the mesh misses, so their shares, and those of the lowest frequencies, depend on the mesh. The four-phonon rates are sampled at random, so the lifetime and share of a mode that is scattered mostly that way can be far off.", "It would be 28% higher without four-phonon scattering, the same with one isotope of each element, and the same by relaxation times. Tunnelling between modes gives 43% of it, or 0.72 W/(m K), which is left out of the shares of the heat above. Our own correction for the longest sound waves, which phono3py's mesh samples poorly, gives 8% of the conductivity. In grains of 100 nm, whose walls scatter every phonon, it is 1.53 W/(m K), or 92% as much. That includes 0.72 W/(m K) of tunnelling, which was calculated again with the walls' scattering added to the modes' widths. Of the heat in those grains, tunnelling aside, half is carried below 48 cm⁻¹ and nine tenths below 233, and the lowest three branches carry 75%. With tunnelling, the conductivity within such a grain is 1.55 W/(m K) along a, 1.62 along b and 1.46 along c. Tunnelling isn't calculated again for the mean values without four-phonon scattering and with one isotope of each element, but is held at 0.72 W/(m K).", "By the fitted force constants, the lowest optical mode at Γ is 85 cm⁻¹, with 74% of its kinetic energy on O and 22% on F (17% on F2); and the lowest mode of the waves that double the cell, at q = (1/2, 0, 0), is 26 cm⁻¹, moving the atoms mostly along c, with 56% of its kinetic energy on Mn and 43% on F (22% on F1 and 21% on F2). Under 40 cm⁻¹ the fit can be off by tens of cm⁻¹, and can hide a weak instability. A mode can be low because its atoms are heavy, so these shares needn't show which atom is held most loosely.", "At 300 K its phonons are strongly damped. Heat then also shifts their frequencies, which is left out, and can change the value by a third or more. The widths and the four-phonon share may be too high, and the conductivity too low, since the crystal has stiff bonds, with phonons up to 1330 cm⁻¹, and where such bonds swing, as in a molecular ion, this method can overstate four-phonon scattering.", "A separate calculation of its harmonic spectrum, by frozen waves, found no imaginary mode at its own wavevectors.", "The remaining notes are on the crystal's structure and ground state.", "The crystal holds O₂ or O₃ units that are hardly reduced. They gain from oxygen's fitted energy without having reacted, so it looks more stable than it is."]}, "run_times": {"this_property": ["Drawing of randomly displaced supercells: 2 s on 4 vCPUs (AMD EPYC).", "r²SCAN+U single point, 90 runs (spin-polarised): from 36 s (48 atoms, 30 k-points) to 2.9 min (80 atoms, 32 k-points) on 16 vCPUs, summing to 2.2 h.", "phono3py and FourPhonon, phonon Boltzmann transport with three-phonon scattering and randomly sampled four-phonon processes, after a fit of force constants to given forces (16 atoms, 567 three-phonon q-points): 10 min on 16 vCPUs (AMD EPYC).", "Together these used 38 vCPU-hours."]}}